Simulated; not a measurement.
{"step": "AlI2* → AlI* + I*", "face": "Ni₂Al₃(10-11)", "about": "Part of a network of reactions for the thermal atomic layer deposition of Ni2Al3 on itself. The slab was cut from the crystal at rev-vdW-DF2's lattice (a = 4.023, c = 4.895 Å), and is 8.5 Å thick, with its lowest 56% of atoms held and Al outermost. In rev-vdW-DF2 it had the lowest surface energy of 27 endings of 9 low-index faces that aren't polar, each in its smallest cell, at chemical potentials midway between those of the film's equilibria with its two neighbouring solids. In rev-vdW-DF2's tests of this slab with Cl, CO and an adatom, a finer k-mesh than the energies' moved an energy of adsorption by up to 0.01 eV (0.9%), a wider cell (where the site was the same) by 0.01 eV (0.9%), and more held layers by 0.04 eV (2.9%), where the percentages are of those energies' mean size.", "method": "Plane-wave PAW DFT in our DFT code. rev-vdW-DF2 made the structures and vibrations, from starts that learned potentials proposed, and r²SCAN+rVV10, optB88-vdW and RPBE are single points on those structures. optB88-vdW is close kin to rev-vdW-DF2, so their agreement shows little, and RPBE has no dispersion, so it binds large fragments too weakly. A star marks what is adsorbed. Each fragment is alone in its cell on a clean face, where a film that grows is crowded and rough. Energies are electronic, with no zero-point energy unless they say so. The slab is Al60Ni30, with its lowest 50 atoms held, in a cell of 1.21 nm² by 25 Å, with a dipole correction. Its k-mesh is 2×2 shifted for structures and 3×3 for energies, which are extrapolated from a Gaussian smearing of 0.2 eV. Each energy had a search for lower electronic states. rev-vdW-DF2's also tested for a magnet, and the other methods have spin only where it found one. Wavenumbers are with the slab held still, so by the reduced mass the stretch of a bond to one of its atoms is too low, by up to about half where that atom is much the lighter. Reactants and products are each at their lowest found, and apart, from runs that aren't among those timed here. Atoms count as bonded within 1.22 times the sum of their covalent radii plus 0.1 Å, and hollows of different stacking aren't told apart.", "search": "The learned potential PET-MAD began 18 scans and 40 guesses with the bonds half made, and refined the lowest, which it also tried at 24 other places. Another learned potential climbed from 32 copies of the lowest tops. DFT tried 4 of the lowest paths, and a lower one may exist. Moves between sites and conformers are taken to be faster than the step. One calculator jumped between all these structures, which is the likely cause of any warning on its trajectory's energy.", "known_errors": ["Against 15 barriers of small molecules on Ru, Rh, Ir and NiAl, derived from measurements (three are those of functionals that match molecular beams, one of them RPBE), the mean absolute error was 0.41 eV (46% of the mean size) in rev-vdW-DF2, 0.50 (55%) in r²SCAN+rVV10, 0.35 (39%) in optB88-vdW and 0.16 (18%) in RPBE. On average rev-vdW-DF2 put the 7 from the gas 0.56 eV (77%) too low, the 5 splittings on the surface 0.29 eV (31%) too low and the 3 recombinations 0.28 eV (22%) too high. In rev-vdW-DF2, 29 differences between them of over 0.2 eV (0.87 on average) were 58% off, and 86% had the right sign. So rev-vdW-DF2 missed our pass mark (0.2 eV and 25%, with differences under 50% off and 85% right in sign). RPBE met it. Trends between faces are barely tested. No measured case had a halogen, a precursor or a large ligand, or was on Mo or a silicide.", "In all 26 whole reactions that were checked against tabulated enthalpies (of metal halides, carbonyls and RuO₄), all four methods put the way from the gaseous precursor to the film too far uphill, by a mean 1.6 to 1.9 eV a molecule (47% to 57% of the mean size). Their spread doesn't show this error, and how it's shared among the steps is unknown.", "A random 162 steps were searched again on PET-MAD alone, about three times as hard and from another seed. In rev-vdW-DF2 its top was over 0.1 eV lower (about 14% of a typical barrier) in 24, and that much higher in 11. Only 10 of the lower ones were converged saddles that lead to the products, and those were at most 0.5 eV lower.", "As a test of the program alone, VASP made r²SCAN+rVV10 single points on the same structures for 1099 steps of smaller fragments without spin. Its barriers differed from our DFT code's by a mean 0.004 eV (0.6% of their mean size), and by at most 0.03."], "outcome": "The top is a saddle that was converged on DFT's forces, with a negative curvature along its mode. DFT relaxations from its two sides gave the structures before and after it. Those could stop at 0.05 eV/Å, so either may be a shelf and no true minimum.", "top_above_the_reactants_eV": {"rev-vdW-DF2": 0.12, "r²SCAN+rVV10": 0.01, "optB88-vdW": 0.16, "RPBE": 0.14, "range": "0.15 eV, 140% of their mean size (0.15 eV without RPBE)"}, "reaction_energy_eV": {"rev-vdW-DF2": -0.56, "r²SCAN+rVV10": -0.69, "optB88-vdW": -0.52, "RPBE": -0.72, "range": "0.20 eV, 32% of their mean size (0.17 eV without RPBE)", "signs": "agree"}, "rates": {"about": "By transition-state theory, at kT/h over the highest in free energy of the top and the two sides, with no tunnelling, diffusion or count of equivalent paths. Where two fragments meet, a constant is per site, and is to be multiplied by both coverages. The adsorbate's atoms vibrate harmonically on a rigid slab, with imaginary modes and those under 50 cm⁻¹ raised to that, which understates the entropy of what is loosely bound.", "°C": [200, 300, 400], "forward": {"rev-vdW-DF2_zero_point_change_to_the_top_eV": 0.0, "rev-vdW-DF2_prefactor_over_the_top_at_300_°C_per_s": "1.4e+12", "log10_rate_constant_per_s": {"rev-vdW-DF2": [10.9, 11.1, 11.3], "r²SCAN+rVV10": [12.0, 12.0, 12.1], "optB88-vdW": [10.5, 10.8, 11.0], "RPBE": [10.7, 10.9, 11.1], "range": [1.5, 1.2, 1.1], "range_without_RPBE": [1.5, 1.2, 1.1]}}, "backward": {"rev-vdW-DF2_zero_point_change_to_the_top_eV": 0.0, "rev-vdW-DF2_prefactor_over_the_top_at_300_°C_per_s": "1.6e+12", "log10_rate_constant_per_s": {"rev-vdW-DF2": [5.0, 6.3, 7.2], "r²SCAN+rVV10": [4.7, 6.1, 7.0], "optB88-vdW": [5.0, 6.3, 7.2], "RPBE": [3.1, 4.7, 5.8], "range": [1.9, 1.6, 1.4], "range_without_RPBE": [0.3, 0.2, 0.2]}}}, "in_rev-vdW-DF2": {"apart": {"AlI2*": "Al to 2 Al; I to 1 Al", "AlI*": "Al to 4 Al", "I*": "I to 2 Al"}, "along_the_path": {"before": {"eV_against_the_top_on_the_structures_mesh": -0.09, "parting_Al1–I3_Å": 2.66, "bonded": "Al to 4 Al; I to 1 Al (×2)"}, "top": {"eV_against_the_top_on_the_structures_mesh": 0.0, "parting_Al1–I3_Å": 3.04, "bonded": "Al to 4 Al; I to 1 Al"}, "after": {"eV_against_the_top_on_the_structures_mesh": -0.29, "parting_Al1–I3_Å": 3.94, "bonded": "Al to 4 Al; I to 2 Al"}}, "at_the_top": {"bonds_to_the_slab_Å": {"Al1–Al(s)": [2.62, 2.67, 2.67, 2.77], "I3–Al(s)": [2.73]}, "own_bonds_Å": {"Al1–I2": 2.53, "Al1–I3": 3.04}, "bader_charge_e": -0.68, "bader_charges_e": {"Al1": 0.71, "I2": -0.7, "I3": -0.68}, "work_function_eV": {"clean": 3.87, "with_it": 4.73}, "largest_move_of_a_slab_atom_Å": 0.29, "wavenumbers_cm-1": "20i 13 20 43 82 101 151 186 367", "structure_Å": "Al1 0.00 0.00 1.93; I2 -0.48 -0.78 4.30; I3 1.52 2.51 2.72; Al(s) -1.60 1.09 0.09; Al(s) 1.72 -0.89 0.09; Al(s) 1.08 1.80 0.12; Al(s) -0.96 -1.61 0.11"}}, "run_times": ["a search for a fragment's poses with the learned potential PET-MAD (93 atoms): 393 s on 16 vCPUs (AMD EPYC).", "a search for a step's saddles with the learned potential PET-MAD (93 atoms): 987 s on 16 vCPUs (Intel Xeon).", "rev-vdW-DF2 search for a saddle and its ends in our DFT code, with the learned potential PET-MAD choosing the steps, 2 runs (93 atoms): 325 to 2,075 s each on 16 vCPUs (AMD EPYC).", "rev-vdW-DF2 relaxation of a slab in our DFT code (90 atoms): 31 s on 16 vCPUs (AMD EPYC).", "rev-vdW-DF2 single point on a slab in our DFT code, with a search for lower electronic states, 3 runs (90 to 93 atoms): 43 to 650 s each on 16 vCPUs (AMD EPYC, Intel Xeon).", "r²SCAN+rVV10 single point on a slab in our DFT code, with a search for lower electronic states, 2 runs (90 to 93 atoms): 113 to 135 s each on 16 vCPUs (AMD EPYC).", "optB88-vdW single point on a slab in our DFT code, with a search for lower electronic states, 2 runs (90 to 93 atoms): 32 to 45 s each on 16 vCPUs (AMD EPYC).", "RPBE single point on a slab in our DFT code, with a search for lower electronic states, 2 runs (90 to 93 atoms): 37 to 42 s each on 16 vCPUs (AMD EPYC).", "searches for saddles and their ends with a learned potential, and not DFT (93 atoms): 17 s on one shared H100.", "rev-vdW-DF2 force constants of an adsorbate by finite differences in our DFT code (93 atoms): 515 s on 16 vCPUs (Intel Xeon)."]}